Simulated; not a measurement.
{"formula": "As4S3", "space_group": "Pnma", "property": "the elastic constants, and the bulk, shear and Young's moduli", "method": {"name": "small strains, starting from the crystal as relaxed in LAK", "program": "VASP 6.6.1", "run_in": "LAK", "as_run": ["VASP strained the relaxed crystal, in LAK."], "by_quantity": ["elastic constant C₁₁, elastic constant C₁₂, elastic constant C₁₃, elastic constant C₃₃, elastic constant C₄₄, elastic constant C₆₆: LAK; from a calculation that gave no moduli"], "in_general": "The cell is strained slightly along each independent direction, its atoms are relaxed, and the elastic constants are read from the stresses, in the ground state's own method and magnetic order. The moduli are Hill's means for a dense polycrystal at 0 K. They say how a perfect crystal gives at first, and nothing of when it yields or breaks. Our DFT code, VASP or ABINIT gives the forces and stresses, and our own scripts fit the constants to them. Outside our DFT code they also relax the atoms, and they correct VASP's stress for its cutoff.", "caveats": ["Another known form has the same space group, so a measurement may be of that."]}, "notes": ["VASP strained the relaxed crystal, in LAK."], "caution": "Some of these results are doubtful; see the notes after them.", "values": {"bulk_modulus_in_GPa": null, "shear_modulus_in_GPa": null, "Young's_modulus_in_GPa": null}, "structure": {"cell": {"a": 9.378, "b": 8.367, "c": 10.551}, "sites": [["As", "4c", 0.011, 0.25, 0.065], ["As", "4c", 0.1543, 0.25, 0.5588], ["As", "8d", 0.1529, 0.5996, 0.7899], ["S", "4c", 0.3872, 0.25, 0.6151], ["S", "8d", 0.1636, 0.0474, 0.4175]], "relaxed_in": "LAK", "starting_structure": "a measured one from the Crystallography Open Database"}, "notes_on_the_results": {"notes": ["Elastic constants in GPa (atoms relaxed under strains of about 1%, x along a and y in the plane of a and b): C₁₁ = 12.9, C₁₂ = 7.2, C₁₃ = 8.5, C₂₂ = 14.9, C₂₃ = 9.8, C₃₃ = 8.5, C₄₄ = 6.8, C₅₅ = 5.2, C₆₆ = 6.3.", "Hill's mean would give a bulk modulus of 8.7 GPa and a shear modulus of 2.7 GPa. Those may be far off, and don't count as results, since a strain in the proportions ε₁ = −0.4, ε₂ = −0.5, ε₃ = 1 costs too little to tell whether the crystal is mechanically stable.", "The constants are rough, as the different strains' results disagree by up to 1 GPa."], "on_the_method": {"caveats": ["The constants are rough, as the different strains' results disagree by up to 1 GPa."]}}, "run_times": {"this_calculation": ["The learned potential PET-OMat, finite-difference Hessian to precondition DFT's relaxation, 7 runs (28 atoms): 13 to 16 s each on 4 vCPUs (AMD EPYC), summing to 1.7 min.", "VASP, LAK relaxation in a fixed cell for the elastic constants, 7 runs (28 atoms, 24 k-points): from 25 min (6 steps) to 2.3 h (24 steps) on 16 vCPUs (AMD EPYC), summing to 9.4 h.", "Together these used 151 vCPU-hours."]}}